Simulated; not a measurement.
{"material": "amorphous SiO₂/largely crystalline HfO₂ with an oxide layer of 75% In and 25% Mg", "family": "dipole layers between amorphous silica and largely crystalline hafnia", "design": {"dopant": "Mg", "codopant": "In", "share": 75}, "added_cations_1e14_per_cm2": {"In": 5.44, "Mg": 1.81}, "method": "Learned potentials made this structure. NEP89 quenched the two films, and PET-MAD relaxed them, and then, with every mass set to 25 u, melted the middle of the stack at 5000 K, held it at 3200 K for 4.5 ps, cooled it to 1400 K in 9 ps and then to 100 K, and relaxed it. r²SCAN at 500 eV (PAW, Γ point, dipole correction) then relaxed it for up to 12 steps, towards 0.12 eV/Å. Atoms tagged 0 stayed where the potentials put them, and those tagged 2 moved as one body. The undoped stacks' and crystalline oxides' values were calculated beforehand in the DFT code, with the same PAW files. A threshold shift is the vacuum step of a blank, which is the same stack with a layer of HfO₂, less this stack's.", "check_against_measurements": "This method missed its check: for six elements, differences between mean shifts were 0.32 V off, where 0.25 was allowed and predicting no change gives 0.44. That supports a large change's direction, and not its size. The other quantities are unchecked. No measured shift was compared for In.", "limits": "There is no silicon channel, gate metal or fixed charge, and the layer was put at the interface by hand. The potentials have no explicit long-range electrostatics. PET-MAD's energies favour large dipoles more than r²SCAN's do, so it probably exaggerates differences between layers. The slab's free faces can set its gap. The melt's height is fixed by an assumed volume for each oxide, which the added thickness mostly repeats.", "note": "This is one small glass. Its step scatters from glass to glass by 0.6 to 1.2 V, depending on the layer, so only the mean of many is a prediction. A state's shares are as the DFT code divides it among the atoms, and another division would give other shares.", "zero_of_the_shifts": "The blank only adds HfO₂ to HfO₂, which should shift nothing, yet its vacuum step lies 0.26 ± 0.05 V from that of the stack with no layer, for an unknown cause. So the zero of these shifts is unsure by about that much, and those from the blank were mostly more negative than the measured ones.", "threshold_shift_of_all_cells_V": {"mean": -0.276, "standard_error": 0.065, "cells": 128, "mean_from_the_stack_with_no_layer": -0.012}, "r2SCAN": {"vacuum_step_hafnia_less_silica_eV": -1.502, "slab_gap_eV": 2.743, "highest_filled_state_shares": {"Si": 0.03, "O": 0.95, "Hf": 0.0, "In": 0.0, "Mg": 0.02}, "lowest_empty_state_shares": {"Si": 0.03, "O": 0.55, "Hf": 0.05, "In": 0.36, "Mg": 0.01}, "threshold_shift_V": -0.124, "largest_force_left_eV_per_angstrom": 0.096, "dopants": {"In": {"effective_coordination_number": 4.81, "oxygen_bond_angstrom": 2.137, "share_of_its_oxygens_on_Si": 0.39, "share_of_its_oxygens_on_Hf": 0.7}, "Mg": {"effective_coordination_number": 3.88, "oxygen_bond_angstrom": 1.986, "share_of_its_oxygens_on_Si": 0.5, "share_of_its_oxygens_on_Hf": 0.5}}, "Si_O_Si_bridges": 43, "oxygens_on_one_Si": 10, "O_O_bonds": 0}, "structure_from_the_learned_potentials": {"cell_angstrom": [10.5, 10.5, 29.0], "elements": "Si Si O O Si O O Si O Si Si Si O O O O Si Si O O O O Si O O O O O Si O Si O O O O O Si O Si O Si O O O O O O O O O Si O Si Si Si Si O Si O O O O O Si Si O O O O O O Si O O O O O O Hf O O O O O Hf O O Hf O Hf O O Hf O O O Hf Hf O Hf Hf O O Hf O O O O Hf Hf O Hf Hf Hf O O O O Hf O O O O O O O Hf O Hf Hf O O Hf O O O O Hf Hf Hf O Hf O O O O In Mg O In In O O O O In Mg O O In O O In", "tags": "1001111011100101110100101010010110101001110001111110100011100001001110101122122121122222211111211212222112122221212111122211111121222121212111221111111111111111111", "positions_angstrom": [[5.811, 3.412, 13.999], [10.06, 7.42, 6.484], [2.42, 7.739, 7.623], [3.588, 7.941, 9.884], [9.571, 10.454, 13.418], [0.617, 3.492, 9.554], [6.199, 5.084, 10.45], [6.4, 3.985, 7.031], [5.331, 9.93, 10.473], [2.548, 1.606, 12.122], [1.323, 1.098, 14.901], [7.18, 6.887, 6.178], [9.618, 8.591, 7.536], [4.107, 1.221, 11.976], [2.889, 2.609, 8.547], [0.748, 9.327, 9.961], [7.861, 2.069, 11.976], [7.63, 4.473, 9.912], [6.654, 5.325, 6.088], [9.166, 1.359, 12.703], [2.307, 5.9, 5.827], [6.117, 7.909, 5.447], [4.883, 5.02, 11.376], [0.992, 3.598, 7.021], [3.822, 4.291, 10.309], [8.722, 7.001, 5.618], [0.107, 9.665, 12.49], [6.251, 1.048, 8.594], [8.091, 9.01, 7.901], [5.126, 4.319, 12.792], [3.432, 8.661, 8.473], [1.888, 0.972, 10.786], [1.959, 0.872, 13.452], [0.709, 1.144, 8.468], [6.196, 4.322, 15.311], [4.889, 4.062, 7.6], [9.433, 6.047, 11.901], [2.571, 5.163, 8.301], [4.986, 8.916, 6.072], [1.77, 7.636, 11.756], [1.543, 0.146, 9.425], [8.72, 5.509, 10.518], [0.806, 8.001, 5.58], [0.138, 6.085, 7.245], [6.625, 2.439, 6.45], [8.643, 6.132, 13.31], [7.253, 0.873, 11.108], [7.389, 7.924, 16.005], [8.503, 9.486, 14.138], [8.034, 3.153, 10.779], [3.355, 7.77, 11.453], [2.778, 10.134, 8.466], [0.48, 8.568, 11.368], [1.266, 2.675, 8.356], [3.678, 4.028, 8.667], [6.469, 0.862, 6.97], [4.139, 6.402, 11.83], [4.844, 10.265, 12.004], [7.064, 2.703, 13.221], [7.447, 4.266, 8.23], [7.717, 10.283, 6.914], [4.834, 8.659, 7.679], [3.55, 8.438, 5.386], [6.658, 0.098, 9.854], [1.484, 5.181, 7.075], [7.299, 7.582, 7.664], [2.178, 3.179, 12.362], [7.772, 9.508, 9.397], [2.475, 5.787, 17.882], [5.354, 0.035, 6.045], [3.792, 9.057, 12.299], [2.321, 7.546, 6.008], [2.176, 7.803, 16.299], [10.371, 0.324, 14.871], [3.687, 4.346, 23.563], [6.133, 7.841, 23.611], [7.753, 0.84, 19.865], [6.452, 6.089, 21.799], [7.569, 0.841, 22.079], [9.978, 7.941, 16.553], [3.732, 6.086, 21.603], [10.488, 2.865, 18.139], [2.477, 2.745, 17.836], [8.986, 9.588, 21.602], [7.57, 4.34, 22.085], [8.94, 7.841, 23.56], [3.686, 0.842, 23.554], [2.321, 7.838, 22.08], [6.128, 0.836, 23.604], [1.072, 4.355, 17.206], [5.02, 0.806, 19.569], [0.007, 5.087, 15.579], [9.19, 9.715, 19.52], [7.712, 7.797, 19.918], [8.934, 0.843, 23.555], [4.493, 8.288, 15.166], [1.248, 7.554, 18.044], [10.234, 6.088, 23.188], [10.097, 10.424, 17.64], [2.321, 4.34, 22.085], [4.986, 9.587, 23.182], [6.451, 2.591, 21.796], [1.206, 9.589, 21.801], [8.852, 9.614, 16.253], [5.032, 2.345, 17.512], [6.131, 4.336, 23.614], [5.082, 6.232, 17.487], [8.98, 2.594, 21.602], [4.983, 6.087, 23.19], [2.318, 0.841, 22.083], [3.731, 2.597, 21.604], [8.983, 6.21, 19.465], [7.572, 7.838, 22.084], [3.924, 2.661, 19.445], [1.202, 6.088, 21.794], [7.654, 6.029, 17.939], [5.031, 7.773, 19.582], [10.354, 0.9, 19.877], [8.962, 2.526, 19.449], [8.938, 4.346, 23.56], [3.734, 9.586, 21.598], [1.201, 2.589, 21.793], [2.533, 0.983, 19.924], [7.738, 9.483, 18.091], [5.154, 4.311, 19.303], [0.051, 5.709, 18.298], [1.212, 1.023, 18.369], [5.039, 9.524, 17.687], [10.233, 9.588, 23.19], [3.854, 5.955, 19.425], [0.883, 7.837, 23.61], [0.877, 0.841, 23.612], [4.983, 2.589, 23.189], [5.989, 10.242, 13.084], [0.881, 4.337, 23.611], [8.279, 4.353, 19.979], [3.69, 7.84, 23.553], [3.876, 9.54, 19.454], [10.232, 2.59, 23.187], [6.46, 7.761, 18.12], [4.726, 2.293, 14.427], [6.429, 0.821, 18.015], [6.457, 9.588, 21.791], [8.98, 6.091, 21.602], [2.691, 4.296, 20.033], [10.237, 8.017, 19.408], [6.24, 9.276, 14.79], [3.318, 9.382, 16.365], [1.123, 2.663, 15.286], [8.982, 6.566, 15.31], [3.737, 6.482, 15.879], [9.776, 7.533, 11.34], [0.327, 5.172, 12.209], [7.059, 0.286, 16.106], [2.37, 0.623, 16.047], [6.346, 4.293, 17.462], [1.55, 4.323, 10.887], [2.756, 4.652, 15.46], [2.505, 7.667, 19.821], [3.584, 2.628, 16.008], [2.233, 9.629, 18.202], [7.569, 2.578, 17.98], [1.166, 4.316, 13.95]]}, "structure_after_r2SCAN": {"cell_angstrom": [10.5, 10.5, 29.0], "elements": "Si Si O O Si O O Si O Si Si Si O O O O Si Si O O O O Si O O O O O Si O Si O O O O O Si O Si O Si O O O O O O O O O Si O Si Si Si Si O Si O O O O O Si Si O O O O O O Si O O O O O O Hf O O O O O Hf O O Hf O Hf O O Hf O O O Hf Hf O Hf Hf O O Hf O O O O Hf Hf O Hf Hf Hf O O O O Hf O O O O O O O Hf O Hf Hf O O Hf O O O O Hf Hf Hf O Hf O O O O In Mg O In In O O O O In Mg O O In O O In", "tags": "1001111011100101110100101010010110101001110001111110100011100001001110101122122121122222211111211212222112122221212111122211111121222121212111221111111111111111111", "positions_angstrom": [[6.002, 3.394, 13.853], [10.06, 7.42, 6.484], [2.42, 7.739, 7.623], [3.639, 7.868, 9.831], [9.622, 10.35, 13.194], [0.606, 3.49, 9.544], [6.256, 5.061, 10.42], [6.4, 3.985, 7.031], [5.315, 9.872, 10.393], [2.543, 1.619, 11.976], [1.32, 0.984, 14.727], [7.18, 6.887, 6.178], [9.618, 8.591, 7.536], [4.1, 1.258, 11.772], [2.889, 2.609, 8.547], [0.752, 9.231, 9.858], [7.97, 2.038, 11.828], [7.674, 4.453, 9.864], [6.654, 5.325, 6.088], [9.278, 1.263, 12.464], [2.307, 5.9, 5.827], [6.117, 7.909, 5.447], [4.944, 5.033, 11.338], [0.992, 3.598, 7.021], [3.849, 4.337, 10.288], [8.722, 7.001, 5.618], [0.264, 9.595, 12.375], [6.251, 1.048, 8.594], [8.091, 9.01, 7.901], [5.211, 4.303, 12.728], [3.432, 8.661, 8.473], [1.817, 0.916, 10.734], [2.05, 0.864, 13.322], [0.709, 1.144, 8.468], [6.468, 4.311, 15.122], [4.889, 4.062, 7.6], [9.408, 6.002, 11.854], [2.571, 5.163, 8.301], [4.986, 8.916, 6.072], [1.787, 7.484, 11.614], [1.506, 0.098, 9.382], [8.759, 5.493, 10.436], [0.806, 8.001, 5.58], [0.138, 6.085, 7.245], [6.625, 2.439, 6.45], [8.566, 5.987, 13.22], [7.178, 0.873, 11.089], [7.361, 7.756, 15.728], [8.521, 9.371, 13.826], [8.133, 3.087, 10.613], [3.372, 7.731, 11.393], [2.778, 10.134, 8.466], [0.515, 8.46, 11.268], [1.266, 2.675, 8.356], [3.678, 4.028, 8.667], [6.469, 0.862, 6.97], [4.233, 6.425, 11.825], [4.771, 10.277, 11.884], [7.282, 2.751, 13.086], [7.447, 4.266, 8.23], [7.717, 10.283, 6.914], [4.834, 8.659, 7.679], [3.55, 8.438, 5.386], [6.645, 0.073, 9.83], [1.484, 5.181, 7.075], [7.299, 7.582, 7.664], [2.168, 3.181, 12.213], [7.786, 9.504, 9.398], [2.558, 5.615, 17.531], [5.354, 0.035, 6.045], [3.667, 9.104, 12.162], [2.321, 7.546, 6.008], [2.18, 7.587, 15.942], [10.384, 0.201, 14.661], [3.742, 4.113, 23.203], [6.187, 7.608, 23.251], [7.816, 0.623, 19.523], [6.507, 5.856, 21.439], [7.624, 0.608, 21.718], [9.954, 7.682, 16.299], [3.786, 5.852, 21.242], [10.588, 2.635, 17.884], [2.57, 2.518, 17.527], [9.041, 9.355, 21.242], [7.624, 4.107, 21.725], [8.995, 7.608, 23.199], [3.741, 0.608, 23.194], [2.375, 7.605, 21.72], [6.182, 0.603, 23.244], [1.157, 4.121, 16.962], [5.078, 0.572, 19.21], [-0.012, 4.873, 15.44], [9.264, 9.499, 19.176], [7.729, 7.512, 19.543], [8.988, 0.61, 23.195], [4.512, 8.047, 14.82], [1.266, 7.35, 17.689], [10.289, 5.855, 22.828], [10.16, 10.195, 17.318], [2.375, 4.107, 21.725], [5.04, 9.353, 22.822], [6.506, 2.358, 21.436], [1.261, 9.356, 21.44], [8.906, 9.374, 15.942], [5.124, 2.176, 17.215], [6.186, 4.103, 23.254], [5.154, 6.031, 17.207], [9.034, 2.361, 21.242], [5.038, 5.854, 22.83], [2.372, 0.608, 21.723], [3.785, 2.364, 21.244], [9.05, 5.984, 19.12], [7.627, 7.605, 21.724], [4.002, 2.448, 19.114], [1.256, 5.855, 21.433], [7.829, 5.811, 17.453], [5.073, 7.582, 19.267], [10.422, 0.656, 19.561], [9.028, 2.298, 19.114], [8.993, 4.113, 23.2], [3.788, 9.353, 21.238], [1.255, 2.356, 21.433], [2.605, 0.748, 19.578], [7.79, 9.277, 17.784], [5.226, 4.109, 19.013], [0.167, 5.473, 18.077], [1.279, 0.794, 18.048], [5.089, 9.278, 17.332], [10.288, 9.355, 22.829], [3.905, 5.76, 19.089], [0.937, 7.603, 23.25], [0.931, 0.608, 23.252], [5.037, 2.356, 22.829], [5.863, 10.257, 13.007], [0.936, 4.104, 23.25], [8.292, 4.132, 19.599], [3.744, 7.606, 23.193], [3.922, 9.32, 19.106], [10.286, 2.356, 22.827], [6.486, 7.58, 17.781], [4.972, 2.231, 14.262], [6.509, 0.615, 17.679], [6.511, 9.354, 21.431], [9.034, 5.858, 21.242], [2.736, 4.074, 19.663], [10.273, 7.791, 19.096], [6.267, 9.062, 14.509], [3.327, 9.158, 16.004], [1.09, 2.524, 15.143], [8.789, 6.166, 15.299], [3.783, 6.269, 15.585], [9.751, 7.508, 11.334], [0.315, 5.16, 12.128], [7.116, 0.076, 15.808], [2.376, 0.45, 15.835], [6.453, 4.083, 17.228], [1.564, 4.427, 10.79], [2.801, 4.439, 15.186], [2.548, 7.443, 19.487], [3.66, 2.445, 15.712], [2.277, 9.381, 17.87], [7.677, 2.343, 17.623], [1.112, 4.197, 13.8]]}, "run_times": ["melt and quench of 2 cells with the learned potential PET-MAD, 64 runs (163 atoms): 2,043 to 5,865 s each on 4 vCPUs (AMD EPYC, Intel Xeon).", "r²SCAN relaxation, 128 runs (163 atoms): 87 to 713 s each on 16 vCPUs (AMD EPYC, Intel Xeon).", "HSE06 single point, 4 runs (163 atoms): 634 to 851 s each on 16 vCPUs (AMD EPYC, Intel Xeon)."]}